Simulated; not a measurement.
{"step": "Ti(N(CH3)2)2(NH3)Cl2* → Ti(N(CH3)2)2(NH3)Cl* + Cl*", "face": "TiN(100)", "about": "Part of a network of reactions for the thermal atomic layer deposition of TiN on itself. The slab was cut from the crystal at rev-vdW-DF2's lattice (a = 4.230 Å), and is 6.4 Å thick, with its lowest 50% of atoms held and N and Ti outermost. In rev-vdW-DF2 it had the lowest surface energy of 6 endings with the film's own formula, of 6 low-index faces that aren't polar, each in its smallest cell. In rev-vdW-DF2's tests of this slab with Cl, CO and an adatom, a finer k-mesh than the energies' moved an energy of adsorption by up to 0.03 eV (1.4%), a wider cell (where the site was the same) by 0.010 eV (0.5%), and more held layers by 0.12 eV (6.2%), where the percentages are of those energies' mean size. Its low work function can bring the program's warning of density in the vacuum, but 7.5 Å more vacuum moved the energies of NH₃, NH₂ and Br by under 0.001 eV (0.1% of their binding). Vibrations are taken on a rigid slab, so by the reduced mass the stretch of a bond to one of its N, other than H's, can be a quarter or more too low.", "method": "Plane-wave PAW DFT in our DFT code. rev-vdW-DF2 made the structures and vibrations, from starts that learned potentials proposed, and r²SCAN+rVV10, optB88-vdW and RPBE are single points on those structures. optB88-vdW is close kin to rev-vdW-DF2, so their agreement shows little, and RPBE has no dispersion, so it binds large fragments too weakly. A star marks what is adsorbed. Each fragment is alone in its cell on a clean face, where a film that grows is crowded and rough. Energies are electronic, with no zero-point energy unless they say so. The slab is Ti60N60, with its lowest 60 atoms held, in a cell of 1.34 nm² by 25 Å, with a dipole correction. Its k-mesh is 2×2 shifted for structures and 2×2 shifted for energies, which are extrapolated from a Gaussian smearing of 0.2 eV. Each energy had a search for lower electronic states. rev-vdW-DF2's also tested for a magnet, and the other methods have spin only where it found one. Wavenumbers are with the slab held still, so by the reduced mass the stretch of a bond to one of its atoms is too low, by up to about half where that atom is much the lighter. Reactants and products are each at their lowest found, and apart, from runs that aren't among those timed here. Atoms count as bonded within 1.22 times the sum of their covalent radii plus 0.1 Å, and hollows of different stacking aren't told apart.", "search": "The learned potential PET-MAD began 18 scans and 40 guesses with the bonds half made, and refined the lowest, which it also tried at 24 other places. Another learned potential climbed from 32 copies of the lowest tops. DFT tried 2 of the lowest paths, and a lower one may exist. Moves between sites and conformers are taken to be faster than the step. One calculator jumped between all these structures, which is the likely cause of any warning on its trajectory's energy.", "known_errors": ["Against 15 barriers of small molecules on Ru, Rh, Ir and NiAl, derived from measurements (three are those of functionals that match molecular beams, one of them RPBE), the mean absolute error was 0.41 eV (46% of the mean size) in rev-vdW-DF2, 0.50 (55%) in r²SCAN+rVV10, 0.35 (39%) in optB88-vdW and 0.16 (18%) in RPBE. On average rev-vdW-DF2 put the 7 from the gas 0.56 eV (77%) too low, the 5 splittings on the surface 0.29 eV (31%) too low and the 3 recombinations 0.28 eV (22%) too high. In rev-vdW-DF2, 29 differences between them of over 0.2 eV (0.87 on average) were 58% off, and 86% had the right sign. So rev-vdW-DF2 missed our pass mark (0.2 eV and 25%, with differences under 50% off and 85% right in sign). RPBE met it. Trends between faces are barely tested. No measured case had a halogen, a precursor or a large ligand, or was on Mo or a silicide.", "In all 26 whole reactions that were checked against tabulated enthalpies (of metal halides, carbonyls and RuO₄), all four methods put the way from the gaseous precursor to the film too far uphill, by a mean 1.6 to 1.9 eV a molecule (47% to 57% of the mean size). Their spread doesn't show this error, and how it's shared among the steps is unknown.", "A random 162 steps were searched again on PET-MAD alone, about three times as hard and from another seed. In rev-vdW-DF2 its top was over 0.1 eV lower (about 14% of a typical barrier) in 24, and that much higher in 11. Only 10 of the lower ones were converged saddles that lead to the products, and those were at most 0.5 eV lower.", "As a test of the program alone, VASP made r²SCAN+rVV10 single points on the same structures for 1099 steps of smaller fragments without spin. Its barriers differed from our DFT code's by a mean 0.004 eV (0.6% of their mean size), and by at most 0.03."], "outcome": "The top is a saddle that was converged on DFT's forces, with a negative curvature along its mode. DFT relaxations from its two sides gave the structures before and after it. Those could stop at 0.05 eV/Å, so either may be a shelf and no true minimum.", "top_above_the_reactants_eV": {"rev-vdW-DF2": 0.98, "r²SCAN+rVV10": 0.98, "optB88-vdW": 0.96, "RPBE": 0.87, "range": "0.11 eV, 12% of their mean size (0.02 eV without RPBE)"}, "reaction_energy_eV": {"rev-vdW-DF2": 1.0, "r²SCAN+rVV10": 0.88, "optB88-vdW": 0.97, "RPBE": 0.66, "range": "0.34 eV, 39% of their mean size (0.12 eV without RPBE)", "signs": "agree"}, "rates": {"about": "By transition-state theory, at kT/h over the highest in free energy of the top and the two sides, with no tunnelling, diffusion or count of equivalent paths. Where two fragments meet, a constant is per site, and is to be multiplied by both coverages. The adsorbate's atoms vibrate harmonically on a rigid slab, with imaginary modes and those under 50 cm⁻¹ raised to that, which understates the entropy of what is loosely bound.", "°C": [200, 300, 400], "forward": {"rev-vdW-DF2_zero_point_change_to_the_top_eV": -0.01, "rev-vdW-DF2_prefactor_over_the_top_at_300_°C_per_s": "1.9e+12", "log10_rate_constant_per_s": {"rev-vdW-DF2": [2.0, 3.8, 5.0], "r²SCAN+rVV10": [2.0, 3.8, 5.0], "optB88-vdW": [2.2, 3.9, 5.2], "RPBE": [3.2, 4.8, 5.9], "range": [1.2, 1.0, 0.9], "range_without_RPBE": [0.2, 0.1, 0.2]}}, "backward": {"rev-vdW-DF2_zero_point_change_to_the_top_eV": 0.03, "rev-vdW-DF2_prefactor_over_the_top_at_300_°C_per_s": "2.3e+11", "log10_rate_constant_per_s": {"rev-vdW-DF2": [11.3, 11.3, 11.3], "r²SCAN+rVV10": [9.9, 10.2, 10.3], "optB88-vdW": [11.1, 11.1, 11.1], "RPBE": [8.9, 9.3, 9.5], "range": [2.4, 2.0, 1.8], "range_without_RPBE": [1.4, 1.1, 1.0]}}}, "in_rev-vdW-DF2": {"apart": {"Ti(N(CH3)2)2(NH3)Cl2*": "Ti to 1 N and 4 Ti; N to 1 Ti (×2); Cl to 1 Ti (×2)", "Ti(N(CH3)2)2(NH3)Cl*": "Ti to 1 N and 4 Ti; N to 1 Ti (×2); Cl to 1 Ti", "Cl*": "Cl to 1 Ti"}, "along_the_path": {"before": {"eV_against_the_top_on_the_structures_mesh": -0.98, "parting_Ti1–Cl20_Å": 2.42, "bonded": "Ti to 1 N and 4 Ti; N to 1 Ti (×2); Cl to 1 Ti (×2)"}, "top": {"eV_against_the_top_on_the_structures_mesh": 0.0, "parting_Ti1–Cl20_Å": 3.87, "bonded": "Ti to 1 N and 4 Ti; N to 1 Ti (×2); Cl to 1 Ti (×2)"}, "after": {"eV_against_the_top_on_the_structures_mesh": -0.35, "parting_Ti1–Cl20_Å": 4.86, "bonded": "Ti to 1 N and 4 Ti; N to 1 Ti (×2); Cl to 1 Ti (×2)"}}, "at_the_top": {"bonds_to_the_slab_Å": {"Ti1–N(s)": [1.97], "Ti1–Ti(s)": [2.92, 2.96, 3.0, 3.17], "N6–Ti(s)": [2.2], "N15–Ti(s)": [2.21], "Cl20–Ti(s)": [2.83], "Cl21–Ti(s)": [2.57]}, "own_bonds_Å": {"Ti1–N6": 2.19, "C2–N6": 1.47, "N6–C7": 1.47, "Ti1–N15": 2.19, "C11–N15": 1.47, "N15–C16": 1.46, "Ti1–Cl21": 2.35, "Ti1–N22": 2.24}, "bader_charge_e": -0.86, "bader_charges_e": {"Ti1": 1.72, "C2": 0.28, "N6": -1.15, "C7": 0.31, "C11": 0.31, "N15": -1.15, "C16": 0.32, "Cl20": -0.74, "Cl21": -0.66, "N22": -1.1}, "work_function_eV": {"clean": 3.18, "with_it": 3.1}, "d_band_centre_of_the_bonded_atoms_when_clean_eV": 0.79, "moment_of_the_cell_μB": 0.29, "largest_move_of_a_slab_atom_Å": 0.2, "wavenumbers_cm-1": "68i 78 85 88 111 137 144 150 161 175 183 189 193 215 223 229 248 255 257 269 281 298 312 329 331 352 385 416 437 491 507 571 595 903 909 1016 1018 1060 1060 1087 1093 1107 1110 1190 1193 1195 1370 1374 1398 1399 1408 1419 1431 1439 1442 1443 1456 1461 1582 1608 2787 2794 2813 2842 2844 2849 2865 2880 3001 3032 3042 3066 3135 3397 3462", "structure_Å": "Ti1 0.00 0.00 2.07; C2 -2.46 -1.94 2.78; H3 -2.44 -1.98 3.89; H4 -2.98 -2.87 2.46; H5 -3.06 -1.07 2.48; N6 -1.11 -1.89 2.21; C7 -0.43 -3.08 2.74; H8 -1.00 -4.00 2.46; H9 0.59 -3.17 2.36; H10 -0.39 -3.07 3.85; C11 2.25 2.13 2.88; H12 2.21 1.95 3.97; H13 2.63 3.16 2.73; H14 2.97 1.42 2.46; N15 0.93 1.97 2.25; C16 0.08 3.01 2.83; H17 0.13 3.01 3.94; H18 -0.97 2.90 2.52; H19 0.42 4.03 2.52; Cl20 -3.65 1.22 2.43; Cl21 2.04 -1.06 2.52; N22 -1.00 0.43 4.03; H23 -1.05 -0.40 4.62; H24 -0.58 1.18 4.59; H25 -1.97 0.71 3.81; Ti(s) 1.03 1.97 0.05; Ti(s) 1.84 -0.99 -0.04; Ti(s) -1.98 1.25 -0.07; Ti(s) -1.14 -1.73 0.02; N(s) -0.06 0.12 0.10; Ti(s) -4.77 0.51 -0.07"}}, "notes": ["Whatever has over nine atoms other than H is in a wider cell than the rest. Each energy is taken against its own cell's clean slab."], "notes_on_the_results": {"doubts": ["The minimum just after the top lies 0.38 eV below the products apart, so the way back from there is that much higher."]}, "run_times": ["a search for a fragment's poses with the learned potential PET-MAD (145 atoms): 1,313 s on 16 vCPUs (Intel Xeon).", "a search for a step's saddles with the learned potential PET-MAD (145 atoms): 1,270 s on 16 vCPUs (Intel Xeon).", "rev-vdW-DF2 search for a saddle and its ends in our DFT code, with the learned potential PET-MAD choosing the steps (145 atoms): 4,624 s on 16 vCPUs (Intel Xeon).", "rev-vdW-DF2 relaxation of a slab in our DFT code (120 atoms): 53 s on 16 vCPUs (AMD EPYC).", "rev-vdW-DF2 single point on a slab in our DFT code, with a search for lower electronic states, 3 runs (120 to 145 atoms): 85 to 949 s each on 16 vCPUs (AMD EPYC, Intel Xeon).", "r²SCAN+rVV10 single point on a slab in our DFT code, with a search for lower electronic states, 2 runs (120 to 145 atoms): 297 to 511 s each on 16 vCPUs (AMD EPYC, Intel Xeon).", "optB88-vdW single point on a slab in our DFT code, with a search for lower electronic states, 2 runs (120 to 145 atoms): 63 to 717 s each on 16 vCPUs (AMD EPYC, Intel Xeon).", "RPBE single point on a slab in our DFT code, with a search for lower electronic states, 2 runs (120 to 145 atoms): 45 to 1,254 s each on 16 vCPUs (Intel Xeon).", "searches for saddles and their ends with a learned potential, and not DFT (145 atoms): 28 s on one shared H100.", "rev-vdW-DF2 force constants of an adsorbate by finite differences in our DFT code, 5 runs (145 atoms): 1,617 to 2,744 s each on 16 vCPUs (Intel Xeon)."]}